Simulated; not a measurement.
{"formula": "LiInGaCl5", "space_group": "C2/c", "property": "electric field gradients and quadrupole couplings", "method": {"name": "r²SCAN+rVV10", "program": "dft", "known_error": "In our tests on 74 crystals, 83 quadrupole couplings of various elements lay typically 10% from the measured ones, and within 25% four times in five, though small ones can be far off."}, "notes": ["The gradients are for atoms at rest. Vzz is the tensor's principal value of largest size. A coupling is the size of eQVzz/h, for the isotope's tabulated quadrupole moment Q (Stone, IAEA, INDC(NDS)-0833, 2021). A site's number counts its element's sites in the structure's order.", "Spin–orbit coupling is left out, which can move the gradients at and beside In. In our tests it moved some heavy elements' by next to nothing, and Bi's in Bi₂Se₃ by over half.", "The remaining notes are on the crystal's structure and ground state.", "The gap of a halide in r²SCAN+rVV10 is typically 25 to 35% too narrow, by our tests."], "values": {"sites": {"Li": {"Vzz_1e21_V_per_m2": -0.23, "asymmetry": 0.14, "isotope": "7Li", "quadrupole_coupling_size_MHz": 0.225, "highest_NQR_line_MHz": 0.113}, "In": {"Vzz_1e21_V_per_m2": -9.13, "asymmetry": 0.28, "isotope": "115In", "quadrupole_coupling_size_MHz": 170, "highest_NQR_line_MHz": 28.2}, "Ga": {"Vzz_1e21_V_per_m2": -2.72, "asymmetry": 0.4, "isotope": "69Ga", "quadrupole_coupling_size_MHz": 11.2, "highest_NQR_line_MHz": 5.76}, "Cl1": {"Vzz_1e21_V_per_m2": -4.52, "asymmetry": 0.38, "Vzz_axis": "at 89° to its shortest bond (to Li)", "isotope": "35Cl", "quadrupole_coupling_size_MHz": 8.93, "highest_NQR_line_MHz": 4.57}, "Cl2": {"Vzz_1e21_V_per_m2": 15.6, "asymmetry": 0.08, "Vzz_axis": "towards a neighbouring Ga", "isotope": "35Cl", "quadrupole_coupling_size_MHz": 30.8, "highest_NQR_line_MHz": 15.4}, "Cl3": {"Vzz_1e21_V_per_m2": 17.8, "asymmetry": 0.02, "Vzz_axis": "towards a neighbouring Ga", "isotope": "35Cl", "quadrupole_coupling_size_MHz": 35.2, "highest_NQR_line_MHz": 17.6}}}, "structure": {"cell": {"a": 8.938, "b": 11.523, "c": 8.721, "beta": 111.6}, "sites": [["Li", "4a", 0, 0, 0], ["In", "4e", 0, 0.3116, 0.25], ["Ga", "4e", 0, 0.6771, 0.25], ["Cl", "4e", 0, 0.0693, 0.25], ["Cl", "8f", 0.1198, 0.2111, 0.6252], ["Cl", "8f", 0.177, 0.4235, 0.9438]], "relaxed_in": "r²SCAN+rVV10", "starting_structure": "a calculated one from the Alexandria database"}, "ground_state": {"method": "r²SCAN+rVV10", "program": "dft", "energy_above_hull_meV_per_atom": 34, "magnetic_order": "none"}, "notes_on_the_results": {"notes": ["By Löwdin's projections, Cl1's p orbital along the axis of Vzz holds 1.95 electrons, and the two across it 1.86 each on average; Cl2's p orbital along the axis of Vzz holds 1.62 electrons, and the two across it 1.88 each on average; Cl3's p orbital along the axis of Vzz holds 1.61 electrons, and the two across it 1.90 each on average. These counts move charge from anions to cations, so they compare only between sites with like neighbours, and to about 0.03 electron. In our tests such counts followed large changes of a gradient, but not always those of about 10%."]}, "run_times": {"this_property": ["r²SCAN+rVV10 single point with electric field gradients (16 atoms, 100 k-points): 5 s on 16 vCPUs (AMD EPYC).", "r²SCAN+rVV10 single point (16 atoms, 100 k-points): 14 s on 16 vCPUs (Intel Xeon).", "Together these used 5.1 vCPU-minutes."]}}